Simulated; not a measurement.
{"formula": "C11H14Cl3NO3", "space_group": "P2_1", "property": "band gap", "method": {"name": "HSE06, without phonons or spin–orbit coupling, but for the values that name the coupling", "program": "dft", "known_error": "In our tests on crystals of molecules or rare-gas atoms, HSE06's gap was 2 to 4.6 eV narrower than our G₀W₀'s and 3.8 narrower than one measured band gap, though 0.3 above one edge of absorption."}, "notes": ["Coordinates of k are in the reciprocal axes of the conventional cell."], "structure": {"cell": {"a": 8.826, "b": 6.64, "c": 12.205, "beta": 101.98}, "sites": [["C", "2a", 0.0253, 0, 0.3497], ["C", "2a", 0.0515, 0.8131, 0.3048], ["C", "2a", 0.0554, 0.2372, 0.8], ["C", "2a", 0.1246, 0.0729, 0.4453], ["C", "2a", 0.1326, 0.0369, 0.7863], ["C", "2a", 0.1802, 0.7004, 0.3566], ["C", "2a", 0.2539, 0.961, 0.4951], ["C", "2a", 0.2489, 0.2101, 0.1417], ["C", "2a", 0.282, 0.7755, 0.4501], ["C", "2a", 0.3697, 0.1344, 0.2446], ["C", "2a", 0.4963, 0, 0.2117], ["H", "2a", 0.0431, 0.1825, 0.9679], ["H", "2a", 0.0741, 0.5885, 0.6902], ["H", "2a", 0.0458, 0.9192, 0.761], ["H", "2a", 0.0937, 0.8468, 0.1006], ["H", "2a", 0.1012, 0.2178, 0.4796], ["H", "2a", 0.1108, 0.597, 0.1232], ["H", "2a", 0.1437, 0.3514, 0.8292], ["H", "2a", 0.2035, 0.5548, 0.323], ["H", "2a", 0.202, 0.0483, 0.7225], ["H", "2a", 0.2085, -0.0077, 0.865], ["H", "2a", 0.3343, 1.0173, 0.5681], ["H", "2a", 0.3108, 0.0394, 0.2959], ["H", "2a", 0.384, 0.6906, 0.4881], ["H", "2a", 0.4123, 0.4131, 0.2563], ["O", "2a", 0.1604, 0.0844, 0.0837], ["O", "2a", 0.2474, 0.396, 0.1263], ["O", "2a", 0.4389, 0.2986, 0.3067], ["N", "2a", 0.033, 0.7152, 0.1081], ["Cl", "2a", 0.3637, 0.4399, 0.6642], ["Cl", "2a", 0.4204, 0.7683, 0.1517], ["Cl", "2a", 0.4109, 0.63, 0.884]], "relaxed_in": "r²SCAN+rVV10", "starting_structure": "a measured one from the Crystallography Open Database"}, "values": {"band_gap_eV": 5.4, "gap_type": "direct", "valence_top_at": "zone-boundary point k = (0.5, 0, −0.5)", "conduction_bottom_at": "zone-boundary point k = (0.5, 0, −0.5)", "least_direct_gap_eV": 5.4, "band_gap_with_spin_orbit_eV": 5.4}, "ground_state": {"method": "r²SCAN+rVV10", "program": "dft", "energy_above_hull_meV_per_atom": 234, "band_gap_eV": 4.41, "magnetic_order": "none"}, "notes_on_the_results": {"notes": ["Spin–orbit coupling doesn't change the gap in r²SCAN on this structure, and so is taken not to change HSE06's.", "The remaining notes are on the crystal's structure and ground state.", "Its volume ends 6% smaller than in the measured structure from which it began. The calculation leaves out thermal and zero-point expansion."]}, "run_times": {"this_property": ["HSE06 single point with band energies (64 atoms, 8 k-points, bands at 4 k-points): 61 s on 16 vCPUs (Intel Xeon).", "r²SCAN single point, 2 runs (64 atoms): 6 s (18 k-points) and 15 s (60 k-points) on 16 vCPUs (AMD EPYC).", "r²SCAN single point with band energies, 2 runs (64 atoms, 18 k-points): 39 s (bands at 31 k-points) and 98 s (bands at 45 k-points) on 16 vCPUs (Intel Xeon).", "r²SCAN+SOC single point with band energies (64 atoms, 18 k-points, with a search for the band edges over many further k-points): 2.0 min on 16 vCPUs (AMD EPYC).", "Together these used 91 vCPU-minutes.", "Of these, the runs added for a study of the band edges with spin–orbit coupling (methods run: r²SCAN, r²SCAN+SOC) used 74 vCPU-minutes.", "A calculation may also rest on runs that weren't added for it."]}}